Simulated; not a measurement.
{"formula": "Ho6Cu16Al7", "space_group": "Fm-3m", "property": "optical response and colour of a metal", "method": {"name": "r²SCAN", "program": "our DFT code", "known_error": "In our tests on 21 metals, its reflectance near 633 nm missed the measured one by 4 percentage points in the median, but by 19 to 28 in copper, TiN and AuAl₂, and in an earlier test by 38 in VN."}, "notes": ["The spectrum is that of independent particles, without local fields or spin–orbit coupling. The free electrons' damping isn't calculated, but taken as 0.1 eV. The transitions between bands are smeared by 0.1 eV, and their lifetimes, which would smooth peaks and dips, are left out.", "A reflectance is a flat surface's at normal incidence, and the colour is that of its mirror reflection in daylight. They and ε are means over polarisations. The film is free-standing and has that mean ε, and the sunlight is AM1.5G. The sphere is far smaller than the wavelength, and a value for a range is a mean over photon energy.", "r²SCAN puts the filled d bands of Cu too high, so any transitions from them begin too low, in a true metal by some tenths of an eV. The 4f electrons of Ho are held in the core, so every transition from or to them is missing.", "The lowest plasmon is taken as the first energy at which ε₁ rises through zero with an ε₂ under 2, or under 5 if that zero is sharp. The strongest peak of energy loss can lie far higher. Over 8 eV ε₁ often grazes zero, so the plasmon can be many eV wide, and another zero could have counted. Its energy hasn't been tested against measurement.", "The remaining notes are on the crystal's structure and ground state.", "Ho is calculated as trivalent, with its 4f electrons held in the core, so their moment and levels are left out. Its PAW file is pslibrary's, regenerated with an added f projector that was set by agreement with VASP."], "structure": {"cell": {"a": 12.202}, "sites": [["Ho", "24e", 0.2866, 0, 0], ["Cu", "32f", 0.1222, 0.1222, 0.1222], ["Cu", "32f", 0.3264, 0.3264, 0.3264], ["Al", "4a", 0, 0, 0], ["Al", "24d", 0, 0.25, 0.25]], "relaxed_in": "r²SCAN", "starting_structure": "a calculated one from the Materials Project"}, "values": {"unscreened_plasma_energy_of_free_electrons_eV": 2.33, "lowest_plasmon_eV": 14.92, "interband_onset_eV": null, "reflectance_percent": {"450 nm": 50, "550 nm": 55, "633 nm": 63, "650 nm": 65}, "permittivity_at_633_nm": {"ε1": -8.9, "ε2": 15}, "interband_ε2": {"0.5 eV": 118, "0.75 eV": 77, "1 eV": 54, "1.25 eV": 38, "1.5 eV": 25, "2 eV": 14, "3 eV": 9.9, "5 eV": 7.2}, "plasmonic_quality_−ε1/ε2_at_633_nm": 0.61, "colour_CIELAB": {"L*": 80, "a*": 3, "b*": 6, "C*": 7}, "sunlight_absorbed_by_an_opaque_piece_percent": 35, "daylight_through_a_10_nm_film_percent": 32, "absorption_of_a_small_sphere_in_water_um2_per_um3": {"400 to 700 nm": 22, "700 to 1350 nm": 4.1}, "mean_interband_ε2_from_800_to_2500_nm": 58}, "ground_state": {"method": "r²SCAN", "program": "our DFT code", "energy_above_hull_meV_per_atom": 0, "magnetic_order_without_4f_moments": "none"}, "notes_on_the_results": {"notes": ["The mean ε₁ first rises through zero at 3.33 eV, but with an ε₂ of 8.8 that is too damped to count as a plasmon. The lowest zero that is sharp, or has little loss, is the plasmon at 14.92 eV.", "The mean ε₂ of the transitions between bands is already over 1 at 0.3 eV, the lowest energy that is looked at, so no onset is given. A clear window, in which it stays under 1 just above the plasmon, is looked for only where the plasmon lies under 5 eV.", "The absorption of a small sphere of it in water has no strong, clear peak between 0.5 and 5 eV, but rises to 72 μm² per μm³ by 5 eV. The sphere's plasmon needs ε₁ near −3.5 and a small ε₂."]}, "run_times": {"this_property": ["Our DFT code, r²SCAN single point with independent-particle optics (29 atoms, 5×5×5 k-mesh, 166 empty bands, k·p interpolation between the k-points): 91 s on one H100 GPU."]}}